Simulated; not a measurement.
{"formula": "Ba8As4OF2", "space_group": "I4/mmm", "property": "orbital make-up of the electronic states", "method": {"name": "r²SCAN+rVV10, with Löwdin's projections of the states", "program": "our DFT code", "known_error": "In our tests on 61 crystals, our DFT code and VASP agreed within 0.05 eV on a centre and 1 point on a share nine times in ten, but another choice of orbitals often changes a share by 10 to 60% of itself, and typically moves a centre by 0.1 eV, or by 0.3 for an early metal's d and 0.7 for a metal's p."}, "notes": ["Our DFT code projects the states on free atoms' orbitals, made orthogonal by Löwdin's method, and our own script averages over energy, so counts and shares are approximate.", "A shell's centre is the mean energy of the middle 80% of its filled states, over all its element's atoms, and its marks are the means around their 10% and 90% points. Its count includes its share of the bonds, so a formally empty shell has one too.", "What a shell has below the lowest energy that is counted, as in the 2s bands of N, O and F, is left out, so its count can be short.", "Energies are from the valence-band top, and states are counted down to −12 eV, or −17 for Ba 5p and As 4s. A shell may have gaps between its marks, so its centre is a mean and needn't be a level. Weight in a distant band can pull a mark far out, and the centre too.", "The shares of the highest filled and the lowest empty state are means over any states that are degenerate with them. Those within 0.3 eV can differ, since a flatter band nearby can outweigh that state.", "The rest of the states lies in shells that aren't named, such as most elements' outer s, or in no orbital, as between the atoms. Most metals' empty p shells aren't projected on, so their neighbours' counts and shares take in part of that weight.", "The empty d shell of Ba is projected on for the shares, and not for the counts.", "The d shell of Ba is wide enough to take in part of the neighbours' states, so its weight in the filled states can be too high.", "These states are calculated without spin–orbit coupling, which would split Ba 5p."], "caution": "The crystal's structure or ground state is in some doubt; see the notes after the results.", "values": {"filled_shells": {"Ba 5p": {"electrons_per_atom": 5.9, "centre_eV": -13.4, "lower_mark_eV": -14.0, "upper_mark_eV": -12.3}, "As 4s": {"electrons_per_atom": 1.8, "centre_eV": -8.86, "lower_mark_eV": -9.2, "upper_mark_eV": -8.8}, "As 4p": {"electrons_per_atom": 4.9, "centre_eV": -0.86, "lower_mark_eV": -1.5, "upper_mark_eV": -0.4}, "O 2p": {"electrons_per_atom": 5.3, "centre_eV": -2.82, "lower_mark_eV": -3.5, "upper_mark_eV": -1.7}, "F 2p": {"electrons_per_atom": 5.6, "centre_eV": -6.73, "lower_mark_eV": -7.1, "upper_mark_eV": -6.4}}, "shares_within_0.3_eV_of_the_valence_band_top_percent": {"As 4p": 82, "Ba 5d": 12, "the rest": 5}, "shares_within_0.3_eV_of_the_conduction_band_bottom_percent": {"Ba 5d": 97, "As 4p": 1, "the rest": 1}, "shares_of_the_highest_filled_state_percent": {"As 4p": 93, "Ba 5d": 2, "the rest": 4}, "shares_of_the_lowest_empty_state_percent": {"Ba 5d": 100}}, "structure": {"cell": {"a": 5.076, "c": 36}, "sites": [["Ba", "4c", 0, 0.5, 0], ["Ba", "4d", 0, 0.5, 0.25], ["Ba", "4e", 0, 0, 0.0855], ["Ba", "4e", 0, 0, 0.3444], ["As", "4e", 0, 0, 0.1788], ["As", "4e", 0, 0, 0.4347], ["O", "2a", 0, 0, 0], ["F", "4e", 0, 0, 0.2729]], "relaxed_in": "r²SCAN+rVV10", "starting_structure": "a calculated one from the Open Quantum Materials Database"}, "ground_state": {"method": "r²SCAN+rVV10", "program": "our DFT code", "energy_above_hull_meV_per_atom": 30, "magnetic_order": "none"}, "notes_on_the_results": {"notes": ["The highest energy at which Ba 5p holds most of the states is −11.92 eV, and the next band begins 2.65 eV above that.", "The remaining notes are on the crystal's structure and ground state.", "At its size, the gap in r²SCAN+rVV10 is typically 20 to 40% too narrow, by our tests, and can be under half the real one."]}, "run_times": {"this_property": ["Our DFT code, r²SCAN+rVV10 single point with density of states, 2 runs (15 atoms, 6×6×6 k-mesh, 11×11×11 k-mesh for the density of states): 58 to 72 s each on 16 vCPUs (AMD EPYC).", "Of these, the runs added for the analysis of the shells (methods run: r²SCAN+rVV10) used 19 vCPU-minutes.", "Of these, the runs added for the analysis of the band edges (methods run: r²SCAN+rVV10) used 15 vCPU-minutes.", "A calculation may also rest on runs that weren't added for it."]}}